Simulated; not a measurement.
{"formula": "ZrPdAs", "space_group": "P-62m", "property": "plasma frequency and Fermi velocity", "method": {"name": "r²SCAN", "program": "The DFT code and BoltzTraP2 26.3.1", "known_error": "In our tests on 28 metals, its plasma frequencies missed the measured ones by 13% in the median and were mostly too high, most of all in the magnets Fe and FeSn, at 1.7 and 2.6 times the measured."}, "notes": ["BoltzTraP2 interpolated the bands from 126 irreducible k-points. The sums over the Fermi surface are at 300 K, without spin–orbit coupling. The plasma frequency is Drude's, unscreened. All electrons are taken to have one mean free path λ, which isn't calculated. Correlations that make electrons heavier are left out.", "These are the figures of the magnetic order that is given, and can change much with that order."], "caution": "The crystal's structure or ground state is in some doubt; see the notes after the results.", "structure": {"cell": {"a": 6.73, "c": 3.965}, "sites": [["Zr", "3f", 0.405, 0, 0], ["Pd", "3g", 0.738, 0, 0.5], ["As", "1a", 0, 0, 0], ["As", "2d", "1/3", "2/3", 0.5]], "relaxed_in": "r²SCAN", "starting_structure": "a calculated one from the Materials Cloud three-dimensional crystals database, as copied in the data set Massive Atomic Diversity"}, "values": {"plasma_frequency_eV": 2.59, "rms_fermi_velocity_1e5_m_per_s": 2.52, "resistivity_times_mean_free_path_1e-16_ohm_m2": 20.9, "lowest_plasma_frequency_eV": 2.13, "highest_plasma_frequency_eV": 3.32, "resistivity_times_mean_free_path_along_best_axis_1e-16_ohm_m2": 15.0, "resistivity_times_mean_free_path_along_worst_axis_1e-16_ohm_m2": 26.0, "spin_polarisation_of_current_percent": -14}, "ground_state": {"method": "r²SCAN", "program": "dft", "energy_above_hull_meV_per_atom": 56, "magnetic_order": "ferromagnetic", "kind_of_order_is_decided_in_this_method": false}, "notes_on_the_results": {"notes": ["The plasma frequency is 2.13 eV in the ab plane and 3.32 along c, with a root mean square of 2.59.", "The resistivity times λ is 26.0 × 10⁻¹⁶ Ω m² in the ab plane and 15.0 along c, with a harmonic mean of 20.9.", "The mean plasma frequency is 1.70 eV for the majority spin and 1.95 eV for the minority spin, which add in squares. In these sums the two spins have 0.34 and 0.36 states per eV and atom, with root-mean-square velocities of 2.36 and 2.66 × 10⁵ m/s. With one relaxation time, the current's spin polarisation is 14%, in favour of the minority spin.", "The remaining notes are on the crystal's structure and ground state.", "Another structure of this formula, one built by analogy with a form of ZrNiAs, in space group Pnma, lies 22 meV per atom below the crystal.", "Another structure of this formula, a measured one (COD 1526314) in space group Pmmn, lies 19 meV per atom below the crystal.", "The magnetic order is undecided, since the lowest states are too close to rank with confidence. DFT often gives a metal weak moments that the real one lacks, so this one's may not be real."]}, "run_times": {"this_property": ["r²SCAN single point with band energies, 3 runs (9 atoms, 832 k-points, spin-polarised): from 19 s (bands at 56 k-points) to 49 s (bands at 320 k-points) on 16 vCPUs (AMD EPYC), summing to 1.7 min.", "BoltzTraP2, band interpolation and Boltzmann transport, 2 runs (9 atoms, 10 bands): 6 s (56 irreducible k-points) and 7 s (126 irreducible k-points) on 4 vCPUs (AMD EPYC).", "Together these used 28 vCPU-minutes."]}}